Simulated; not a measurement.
{"series": "Br on the dangling bonds in a stack of Si₃N₄ on the polar faces of Al₀.₂₅Ga₀.₇₅N", "what_changes": "the site", "about": "These values are gathered from the members' own records, and the series may have further members that aren't given here. A pair of members is compared in the methods that have both. The methods disagree on it if two put it in opposite orders, each by more than any stated margin, and it's otherwise too close to tell if one is within that margin. Signs are counted likewise. A percentage is null where the mean size is within the margin. Agreement between methods doesn't show that they're right.", "quantities": [{"quantity": "the binding energy against the free atoms or radicals, in eV, with the Fermi level at mid-gap in Al₀.₂₅Ga₀.₇₅N", "methods_and_checks": ["Plane-wave PAW DFT, with waves that fade out about a cutoff of 510 eV and end at 561, the one k-point (¼, ¼, ¼) and 0.01 eV of Gaussian smearing. The meta-GGA r²SCAN and the screened hybrid HSE06 each relaxed all the atoms, at a fixed lattice. The learned potential PET-MAD proposed the forms. Each defect is in its lowest held charge, and a group such as OH is whole unless a note says otherwise. A layer's band edges are calculated apart, in the same functional on a k-mesh, and lined up by the potential at its inner atoms. They are the bulk material's, and lack a thin layer's confinement, though a monolayer's are those of the lone sheet. A crystal's have r²SCAN's shift from spin–orbit coupling, which nothing else has, and a glass's lie in the tails of its bands. Against 10 measured activation energies of H₂'s reaction with dangling bonds and of the H's loss, with zero-point terms, HSE06 was 0.35 eV off on average (16% of their size). That missed our marks, but beat predicting no change between like cases. The others' mean misses were: HISS 0.36 eV (17%), r²SCAN 0.39 eV (18%). At the Si and Ge of a channel, its barriers counted from H₂ in the gas were on average 0.33 eV too low (21%), and its energies to free an H atom 0.48 eV too high (18%). Some of the measured barriers count from H₂ dissolved in the oxide, which could move that first error by 0.1 eV (6%) either way. Those are all in Si, SiGe, SiC or SiO₂, and no other material's, passivant's or step's energy was checked. r²SCAN's anharmonic X–H stretches were on average 2.6% from 12 measured ones, some of them on free surfaces. That failed our check, as it did no better between like cases than predicting no change. Against 10 measured levels of dangling bonds at Si and SiC under SiO₂, HSE06 was 0.58 eV off on average (28% of the gap). That failed our check, as it did no better between like cases than predicting no change. On Si its +1/0 levels were on average 0.31 eV too low (28%), and its 0/−1 levels 0.13 eV too high (12%). On SiC those of a C adatom over a second-layer C, which may not be the measured centre, were 2.01 eV too high (62%). On the hollow site, which was tried afterwards, its +1/0 level was 0.43 eV too low (13%), and its 0/−1 level 0.92 eV too high (28%). Against 46 measured levels of main-group defects in bulk crystals, placed in the middle of such stacks' channels, HSE06 gave a value for 43, and was 0.13 eV off on average (7% of the gap). That missed our marks, but beat predicting no change between like cases. Against 24 measured levels of transition metals placed likewise, HSE06 was 0.18 eV off on average (13% of the gap). That passed our check. Against 9 measured levels in insulators, which are less surely assigned, HSE06 gave a value for 7, and was 0.54 eV off on average (8% of the insulator's calculated gap), mostly too low. That missed our marks, but beat predicting no change between like cases. Against 36 measured valence offsets at insulators, HSE06 was 0.73 eV off on average (36% of their size), mostly too low. That missed our marks, but beat predicting no change between like cases. HSE06's isotropic hyperfine couplings were a median of 22% from 9 measured ones. That missed our marks, but beat predicting no change between like cases. For Si₃N₄ on the polar faces of Al₀.₂₅Ga₀.₇₅N, the HSE06 barrier for holes from Al₀.₂₅Ga₀.₇₅N into amorphous Si₃N₄, at its (0001) face, is 0.83 eV (19% of the latter layer's calculated gap) under one laboratory's measurement. For Si₃N₄ on the polar faces of Al₀.₂₅Ga₀.₇₅N, the HSE06 barrier for electrons from Al₀.₂₅Ga₀.₇₅N into amorphous Si₃N₄, at its (0001) face, is 0.70 eV (94%) over one laboratory's measurement. At the nitride's K centre (a dangling bond on Si with three N behind it), HSE06 had the neutral's spin on that Si, as measured, at 6 of 6 sites, and the measured negative U at 2 of 6 sites (with no value at 1). The mean of its two levels was 1.22 eV too low (27% of the gap). This is no independent check. "], "members": [{"member": "a dangling bond on Al, backed by three N, at H159, 0.7 Å into the Al₀.₂₅Ga₀.₇₅N from interface 1, the metal face, (0001), of Al₀.₂₅Ga₀.₇₅N under Si₃N₄", "note": "At mid-gap HSE06 has the charge +1 when bare, and 0 with the passivant. The stack was built round an H atom at this site, so a larger passivant may have less room than one that was there as the insulator grew. In HSE06's charge +2 the passivant has left the defect's own atoms, and bonds to N291. With the passivant: In HSE06's charge +2 every held start rebonded, so that the defect left the site at which it was made, or spread into the glass. A level to a charge that stayed includes that rearrangement, which needn't be undone when the carrier returns.", "HSE06": 0.6, "HISS": 0.76, "r²SCAN": 0.94}, {"member": "a dangling bond on Ga, backed by three N, at H160, 0.6 Å into the Al₀.₂₅Ga₀.₇₅N from interface 1, the metal face, (0001), of Al₀.₂₅Ga₀.₇₅N under Si₃N₄", "note": "At mid-gap HSE06 has the charge +1 when bare, and 0 with the passivant. The stack was built round an H atom at this site, so a larger passivant may have less room than one that was there as the insulator grew. In HSE06 the passivant isn't only a cap, as it also bonds to other atoms: in charge +1 and 0, Si201. Such a charge's energies aren't those of one bond. Bare: In HSE06's charge −1 every held start rebonded, so that the defect left the site at which it was made, or spread into the glass. A level to a charge that stayed includes that rearrangement, which needn't be undone when the carrier returns. ", "HSE06": 1.09, "HISS": 1.2, "r²SCAN": 1.49}, {"member": "a dangling bond on Si, backed by three N, at H168, 1.0 Å into the amorphous Si₃N₄ from interface 2, the N face, (000-1), of Al₀.₂₅Ga₀.₇₅N under Si₃N₄", "note": "At mid-gap HSE06 has the charge +1 when bare, and 0 with the passivant. The stack was built round an H atom at this site, so a larger passivant may have less room than one that was there as the insulator grew.", "HSE06": 1.13, "HISS": 1.4, "r²SCAN": 1.51}], "agreement": {"margin": 0.05, "all methods": {"on_each_member's_sign": {"agree": 3, "disagree": 0}, "on_each_pair's_order": {"agree": 2, "disagree": 0, "too_close_to_tell": 1}}, "HISS against HSE06": {"on_each_member's_sign": {"agree": 3, "disagree": 0}, "on_each_pair's_order": {"agree": 2, "disagree": 0, "too_close_to_tell": 1}, "mean_difference": 0.18, "mean_absolute_difference_as_percent_of_the_mean_size": 19.1, "mean_absolute_difference_in_changes_between_members_as_percent_of_their_mean_size": 30.2}, "r²SCAN against HSE06": {"on_each_member's_sign": {"agree": 3, "disagree": 0}, "on_each_pair's_order": {"agree": 2, "disagree": 0, "too_close_to_tell": 1}, "mean_difference": 0.373, "mean_absolute_difference_as_percent_of_the_mean_size": 39.7, "mean_absolute_difference_in_changes_between_members_as_percent_of_their_mean_size": 11.3}}}, {"quantity": "the energy that passivation takes up, in eV, with atoms exchanged with their elements and the Fermi level at mid-gap in Al₀.₂₅Ga₀.₇₅N", "methods_and_checks": ["Plane-wave PAW DFT, with waves that fade out about a cutoff of 510 eV and end at 561, the one k-point (¼, ¼, ¼) and 0.01 eV of Gaussian smearing. The meta-GGA r²SCAN and the screened hybrid HSE06 each relaxed all the atoms, at a fixed lattice. The learned potential PET-MAD proposed the forms. Each defect is in its lowest held charge, and a group such as OH is whole unless a note says otherwise. A layer's band edges are calculated apart, in the same functional on a k-mesh, and lined up by the potential at its inner atoms. They are the bulk material's, and lack a thin layer's confinement, though a monolayer's are those of the lone sheet. A crystal's have r²SCAN's shift from spin–orbit coupling, which nothing else has, and a glass's lie in the tails of its bands. Against 10 measured activation energies of H₂'s reaction with dangling bonds and of the H's loss, with zero-point terms, HSE06 was 0.35 eV off on average (16% of their size). That missed our marks, but beat predicting no change between like cases. The others' mean misses were: HISS 0.36 eV (17%), r²SCAN 0.39 eV (18%). At the Si and Ge of a channel, its barriers counted from H₂ in the gas were on average 0.33 eV too low (21%), and its energies to free an H atom 0.48 eV too high (18%). Some of the measured barriers count from H₂ dissolved in the oxide, which could move that first error by 0.1 eV (6%) either way. Those are all in Si, SiGe, SiC or SiO₂, and no other material's, passivant's or step's energy was checked. r²SCAN's anharmonic X–H stretches were on average 2.6% from 12 measured ones, some of them on free surfaces. That failed our check, as it did no better between like cases than predicting no change. Against 10 measured levels of dangling bonds at Si and SiC under SiO₂, HSE06 was 0.58 eV off on average (28% of the gap). That failed our check, as it did no better between like cases than predicting no change. On Si its +1/0 levels were on average 0.31 eV too low (28%), and its 0/−1 levels 0.13 eV too high (12%). On SiC those of a C adatom over a second-layer C, which may not be the measured centre, were 2.01 eV too high (62%). On the hollow site, which was tried afterwards, its +1/0 level was 0.43 eV too low (13%), and its 0/−1 level 0.92 eV too high (28%). Against 46 measured levels of main-group defects in bulk crystals, placed in the middle of such stacks' channels, HSE06 gave a value for 43, and was 0.13 eV off on average (7% of the gap). That missed our marks, but beat predicting no change between like cases. Against 24 measured levels of transition metals placed likewise, HSE06 was 0.18 eV off on average (13% of the gap). That passed our check. Against 9 measured levels in insulators, which are less surely assigned, HSE06 gave a value for 7, and was 0.54 eV off on average (8% of the insulator's calculated gap), mostly too low. That missed our marks, but beat predicting no change between like cases. Against 36 measured valence offsets at insulators, HSE06 was 0.73 eV off on average (36% of their size), mostly too low. That missed our marks, but beat predicting no change between like cases. HSE06's isotropic hyperfine couplings were a median of 22% from 9 measured ones. That missed our marks, but beat predicting no change between like cases. For Si₃N₄ on the polar faces of Al₀.₂₅Ga₀.₇₅N, the HSE06 barrier for holes from Al₀.₂₅Ga₀.₇₅N into amorphous Si₃N₄, at its (0001) face, is 0.83 eV (19% of the latter layer's calculated gap) under one laboratory's measurement. For Si₃N₄ on the polar faces of Al₀.₂₅Ga₀.₇₅N, the HSE06 barrier for electrons from Al₀.₂₅Ga₀.₇₅N into amorphous Si₃N₄, at its (0001) face, is 0.70 eV (94%) over one laboratory's measurement. At the nitride's K centre (a dangling bond on Si with three N behind it), HSE06 had the neutral's spin on that Si, as measured, at 6 of 6 sites, and the measured negative U at 2 of 6 sites (with no value at 1). The mean of its two levels was 1.22 eV too low (27% of the gap). This is no independent check. "], "members": [{"member": "a dangling bond on Al, backed by three N, at H159, 0.7 Å into the Al₀.₂₅Ga₀.₇₅N from interface 1, the metal face, (0001), of Al₀.₂₅Ga₀.₇₅N under Si₃N₄", "note": "At mid-gap HSE06 has the charge +1 when bare, and 0 with the passivant. The stack was built round an H atom at this site, so a larger passivant may have less room than one that was there as the insulator grew. In HSE06's charge +2 the passivant has left the defect's own atoms, and bonds to N291. With the passivant: In HSE06's charge +2 every held start rebonded, so that the defect left the site at which it was made, or spread into the glass. A level to a charge that stayed includes that rearrangement, which needn't be undone when the carrier returns.", "HSE06": 0.54, "HISS": 0.31, "r²SCAN": 0.21}, {"member": "a dangling bond on Ga, backed by three N, at H160, 0.6 Å into the Al₀.₂₅Ga₀.₇₅N from interface 1, the metal face, (0001), of Al₀.₂₅Ga₀.₇₅N under Si₃N₄", "note": "At mid-gap HSE06 has the charge +1 when bare, and 0 with the passivant. The stack was built round an H atom at this site, so a larger passivant may have less room than one that was there as the insulator grew. In HSE06 the passivant isn't only a cap, as it also bonds to other atoms: in charge +1 and 0, Si201. Such a charge's energies aren't those of one bond. Bare: In HSE06's charge −1 every held start rebonded, so that the defect left the site at which it was made, or spread into the glass. A level to a charge that stayed includes that rearrangement, which needn't be undone when the carrier returns. ", "HSE06": 0.04, "HISS": -0.14, "r²SCAN": -0.34}, {"member": "a dangling bond on Si, backed by three N, at H168, 1.0 Å into the amorphous Si₃N₄ from interface 2, the N face, (000-1), of Al₀.₂₅Ga₀.₇₅N under Si₃N₄", "note": "At mid-gap HSE06 has the charge +1 when bare, and 0 with the passivant. The stack was built round an H atom at this site, so a larger passivant may have less room than one that was there as the insulator grew.", "HSE06": 0.01, "HISS": -0.34, "r²SCAN": -0.36}], "agreement": {"margin": 0.05, "all methods": {"on_each_member's_sign": {"agree": 1, "disagree": 0, "too_close_to_tell": 2}, "on_each_pair's_order": {"agree": 2, "disagree": 0, "too_close_to_tell": 1}}, "HISS against HSE06": {"on_each_member's_sign": {"agree": 1, "disagree": 0, "too_close_to_tell": 2}, "on_each_pair's_order": {"agree": 2, "disagree": 0, "too_close_to_tell": 1}, "mean_difference": -0.253, "mean_absolute_difference_as_percent_of_the_mean_size": 128.8, "mean_absolute_difference_in_changes_between_members_as_percent_of_their_mean_size": 32.1}, "r²SCAN against HSE06": {"on_each_member's_sign": {"agree": 1, "disagree": 0, "too_close_to_tell": 2}, "on_each_pair's_order": {"agree": 2, "disagree": 0, "too_close_to_tell": 1}, "mean_difference": -0.36, "mean_absolute_difference_as_percent_of_the_mean_size": 183.1, "mean_absolute_difference_in_changes_between_members_as_percent_of_their_mean_size": 9.4}}}]}